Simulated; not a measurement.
{"formula": "Ba2Pt8As", "space_group": "Amm2", "property": "relaxed structure and formation energy", "method": {"name": "r²SCAN", "program": "our DFT code", "known_error": "On alloys and other crystals with few anions or none in our tests, it missed measured formation enthalpies by 0.05 eV per atom and volumes by 1.5% on average. Its competing phases and elements may have used any of our builds. Put on one zero, their energies agreed within 0.13 meV per atom in nine of ten, but about one magnetic run in fifty ended in another state."}, "notes": ["A learned potential took the relaxation's first steps, and DFT finished it. No distortion of lower symmetry was looked for, except any that an order of spins or orbitals brings, so the crystal may be unstable against one.", "The values with spin–orbit coupling rest on a further run, with no atom moved. All the others leave it out. In our tests on six compounds, our DFT code and VASP differed by 0.01 eV per atom on average in the coupling's effect on the formation energy.", "The hull is built from a list of measured and predicted phases of these elements, in the same method. Most of those were relaxed by a learned potential and then loosely by DFT, which in a few left the potential's cell as it was.", "In our tests the cohesive energies of 22 transition metals missed by 0.4 eV per atom on average, and a compound carries its elements' errors in proportion.", "The states at the Fermi level are averaged over about 0.1 eV.", "A label such as Pt1 counts that element's sites, in the structure's order.", "The formation energy is relative to bcc Ba, fcc Pt and black As (not its usual form).", "Our list of phases has no other structure of this formula, so none was compared."], "structure": {"cell": {"a": 4.268, "b": 18.279, "c": 5.591}, "sites": [["Ba", "4d", 0, 0.1224, 0], ["Pt", "2a", 0, 0, 0.4962], ["Pt", "2b", 0.5, 0, 0.151], ["Pt", "4d", 0, 0.2023, 0.4999], ["Pt", "4e", 0.5, 0.1135, 0.4978], ["Pt", "4e", 0.5, 0.2492, 0.2475], ["As", "2b", 0.5, 0, 0.7229]], "relaxed_in": "r²SCAN", "before_relaxation": {"source": "a calculated one, made by putting other elements into a structure from the Materials Project or the Crystallography Open Database and relaxing it with the learned potential PET-OMat", "space_group": "Amm2", "cell": {"a": 4.275, "b": 18.51, "c": 5.654}, "sites": [["Ba", "4d", 0, 0.1225, 0], ["Pt", "2a", 0, 0, 0.4941], ["Pt", "2b", 0.5, 0, 0.1556], ["Pt", "4d", 0, 0.2024, 0.5], ["Pt", "4e", 0.5, 0.1134, 0.4983], ["Pt", "4e", 0.5, 0.2492, 0.2486], ["As", "2b", 0.5, 0, 0.729]]}}, "values": {"formation_energy_eV_per_atom": -0.677, "energy_above_hull_meV_per_atom": 0, "cohesive_energy_eV_per_atom": 5.44, "band_gap_eV": 0.0, "states_at_fermi_level_per_eV_per_atom": 0.46, "unenhanced_sommerfeld_coefficient_mJ_per_K2_per_mol_of_atoms": 1.09, "density_g_per_cm3": 14.54, "volume_Å3_per_atom": 19.83, "magnetic_order": "none", "formation_energy_with_spin_orbit_eV_per_atom": -0.633, "band_gap_with_spin_orbit_eV": 0.0, "states_at_fermi_level_with_spin_orbit_per_eV_per_atom": 0.48, "dimensions_of_bonding": 3, "is_polar": true, "nearest_neighbours_Å": {"Pt–As": 2.39, "Pt–Pt": 2.68, "Ba–Pt": 3.15}, "neighbours": {"Ba": "15 Pt at 3.15 to 3.60 Å and 2 As at 3.46 Å", "Pt1": "2 As at 2.48 Å (119° apart), 6 Pt (2 at 2.88 and 4 at 2.98 Å) and 4 Ba (2 at 3.56 and 2 at 3.60 Å)", "Pt2": "1 As at 2.39 Å, 4 Pt (2 at 2.84 and 2 at 2.88 Å) and 4 Ba at 3.21 Å [1 more As at 3.20 Å]", "Pt3": "8 Pt (6 at 2.68 to 2.70 and 2 at 3.30 Å) and 3 Ba (2 at 3.15 and 1 at 3.20 Å)", "Pt4": "1 As at 2.43 Å, 7 Pt at 2.68 to 2.98 Å and 4 Ba (2 at 3.51 and 2 at 3.53 Å)", "Pt5": "8 Pt at 2.69 to 2.87 Å and 4 Ba (2 at 3.44 and 2 at 3.47 Å) [icosahedron]", "As": "5 Pt (1 at 2.39, 2 at 2.43 and 2 at 2.48 Å) and 4 Ba at 3.46 Å"}, "lowest_mixture_of_other_formulas": [{"formula": "BaPt5", "space_group": "P6/mmm", "share_of_atoms": 0.783, "formation_energy_eV_per_atom": -0.566, "structure_is_from": "the Materials Project"}, {"formula": "BaPtAs", "space_group": "P2_13", "share_of_atoms": 0.13, "formation_energy_eV_per_atom": -1.157, "structure_is_from": "the Materials Project"}, {"formula": "BaPt4As6", "space_group": "C2/c", "share_of_atoms": 0.087, "formation_energy_eV_per_atom": -0.776, "structure_is_from": "the Materials Project"}], "energy_above_that_mixture_meV_per_atom": -15}, "notes_on_the_results": {"notes": ["The relaxed crystal is itself among the listed phases, one built by analogy with a form of Ce₂Pt₈P.", "No lower state came from starting with parallel spins."]}, "run_times": {"relaxation_and_ground_state": ["The learned potential PET-MAD, first guess at the structure, which DFT may not use (11 atoms): 12 s on 4 vCPUs (AMD EPYC).", "Our DFT code, r²SCAN single point, 5 runs (11 atoms): from 21 s (168 k-points, light settings) to 59 s (432 k-points) on 4 vCPUs (AMD EPYC), summing to 3.2 min.", "Our DFT code, r²SCAN relaxation (11 atoms, 192 k-points, 5 steps): 18 s on 16 vCPUs (AMD EPYC).", "Our DFT code, r²SCAN single point with band energies (11 atoms, 240 k-points, bands at 183 k-points): 32 s on 16 vCPUs (AMD EPYC).", "Our DFT code, r²SCAN single point with density of states (11 atoms, 100 k-points, 800-point k-mesh for the density of states): 25 s on 16 vCPUs (AMD EPYC).", "Our DFT code, r²SCAN+SOC single point with density of states (11 atoms, 100 k-points, 800-point k-mesh for the density of states): 71 s on 16 vCPUs (AMD EPYC).", "Together these used 52 vCPU-minutes."]}}